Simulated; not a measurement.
{"material": "YNi on BAs(110)", "family": "metallic compounds on III–V and II–VI semiconductors", "design": {"semiconductor": "BAs", "face": "(110)", "contact": "YNi"}, "name": "YNi on BAs(110)", "semiconductor": "BAs", "semiconductor_face": "(110)", "contact": "YNi", "contact_structure": "relaxed from COD 2106095", "contact_space_group": "Pnma", "spin": "none, so any magnetic order is left out", "terminating_element": null, "segregated_element": null, "method": "Periodic cells of alternating semiconductor and contact, each with two interfaces and its own orientation of the contact, which takes the strain. The learned potential PET-MAD chose each cell's endings and arrangement. Our DFT code then relaxed all but the semiconductor's middle in r²SCAN (PAW, 480 eV). A barrier joins r²SCAN's Fermi level to the bulk's HSE06 band edges through the electrostatic potential in that middle, with spin–orbit coupling in the valence edge. It and the interface energy are means of the cell's two interfaces. The interface energy is against the bulk semiconductor and the strained contact, whose strain energy is the learned potential's, at the chemical potentials given, which are in the middle of any range that is left free, and against the pure element for any added atoms. That with no reservoir has each cell at the potentials that favour it least, of those that the two crystals allow. A relaxation has settled once its forces are under 0.12 eV/Å and the next step promises under 0.03 eV, or once they are under 0.35 eV/Å and two steps have gained under 0.03 eV.", "check_against_measurements": {"summary": "This method failed its comparison with measurements on such contacts. Against 47 published barriers of cleanly laid contacts on III–V crystals, nearly all pure metals and two on an antimony-covered face, it was 0.30 eV off (root mean square), and 0.19 eV too low on average. The difference between two contacts on one crystal was 0.22 eV off, which is worse than the 0.17 eV of predicting none, though the difference between two semiconductors under one metal did beat that. These compounds, the ordered alloys and interface energies are unchecked. So these values are this method's, and aren't known to be a real contact's.", "properties": {}}, "notes": ["arsenic's chemical potential is against its layers as r²SCAN relaxed them, which lie much further apart than in grey arsenic", "every interface is clean and at 0 K; the search lets the outer 3 to 4 Å of each crystal mix, which for a reactive metal can take up most or all of the contact, as that may be only 11 Å thick", "the search is short and can miss the lowest arrangement, and the barriers have no image lowering or band bending", "the k-mesh is shifted to leave out the zone's centre, so states at a band's very edge aren't sampled; a negative barrier means that the Fermi level lies in the band, and its size is rough", "VASP supplied the band edges' small steps from the k-mesh to the true extrema, and the spin–orbit shift"], "caution": "Some of these results are doubtful; see the notes after them.", "electron_barrier_eV": 1.4, "hole_barrier_eV": 0.36, "hse06_band_gap_eV": 1.76, "interface_energy_J_per_m2": -0.83, "interface_energy_with_no_reservoir_J_per_m2": -0.44, "values_are": "means over the cells", "cells_without_a_result": 0, "barrier_standard_error_eV": 0.15, "barrier_standard_error_is": "from the difference between a cell's two interfaces", "chemical_potentials_against_the_elements_eV": {"B": -0.1, "As": -0.1, "Y": -0.39, "Ni": -0.39}, "cells": [{"contact_face": "(100)", "contact_strains_percent": [6.8, 1.8], "area_angstrom2": 48.6, "formula": "As40B34Ni12Y16", "electron_barrier_eV": 1.51, "hole_barrier_eV": 0.25, "interface_energy_J_per_m2": -0.99, "rough_electron_barriers_at_the_semiconductors_upper_and_lower_faces_from_the_field_in_its_middle_eV": [1.74, 1.29], "k_mesh": [4, 4, 1], "largest_force_eV_per_angstrom": 0.117, "relaxation_settled": true, "thickest_mixed_layer_angstrom": 3.9, "contact_atoms": 28, "contact_atoms_over_3.6_angstrom_from_the_semiconductors": 11, "structure_from_the_learned_potential": {"lattice_angstrom": [[3.384, 4.786, 0.0], [-6.769, 4.786, 0.0], [1.18, -3.442, 33.768]], "species": ["As", "Ni", "Ni", "B", "As", "Ni", "Ni", "As", "Y", "Y", "Y", "As", "Y", "As", "B", "As", "As", "B", "B", "B", "As", "As", "As", "B", "B", "B", "As", "B", "As", "B", "As", "B", "As", "B", "As", "B", "As", "B", "As", "B", "As", "B", "As", "B", "As", "B", "As", "B", "As", "B", "As", "B", "As", "B", "As", "B", "As", "B", "As", "B", "As", "B", "As", "B", "As", "B", "As", "B", "As", "B", "B", "As", "As", "B", "As", "B", "As", "B", "As", "As", "As", "As", "Y", "Y", "Y", "Y", "Ni", "Ni", "Ni", "Ni", "Y", "Y", "Y", "Y", "Ni", "Ni", "Ni", "Ni", "Y", "Y", "Y", "Y"], "cartesian_positions_angstrom": [[-4.482, 4.748, -13.789], [-1.6, 2.351, -13.324], [-2.019, 4.978, -13.291], [2.441, 5.397, -13.007], [1.626, 3.347, -12.994], [-0.909, 7.376, -12.687], [-6.184, 4.436, -12.294], [-2.259, 3.513, -11.407], [-3.401, 6.204, -11.354], [0.214, 5.37, -11.072], [0.034, 2.062, -10.607], [2.702, 3.989, -10.279], [-4.721, 3.526, -9.861], [-1.648, 5.887, -8.529], [0.031, 4.664, -8.499], [-5.057, 6.044, -8.453], [1.636, 6.026, -8.413], [-0.049, 0.036, -8.404], [-3.353, 4.9, -8.349], [-1.666, 7.192, -6.807], [-0.004, 3.582, -6.786], [-3.375, 3.607, -6.773], [-3.38, 8.367, -6.77], [-1.707, 2.412, -6.731], [1.686, 2.413, -6.726], [-3.388, 4.803, -5.064], [-1.684, 5.984, -5.093], [0.005, 0.001, -5.076], [-5.076, 5.984, -5.064], [0.002, 4.786, -5.083], [-1.696, 1.197, -5.069], [-1.692, 7.18, -3.384], [-3.384, 3.59, -3.384], [-5.077, 7.18, -3.384], [-3.384, 8.376, -3.384], [-1.692, 2.393, -3.384], [0.0, 3.59, -3.384], [-3.384, 4.786, -1.692], [-1.692, 5.983, -1.692], [-6.769, 4.786, -1.692], [-5.077, 5.983, -1.692], [0.0, 4.786, -1.692], [-1.692, 1.197, -1.692], [-1.692, 7.18, 0.0], [-3.384, 3.59, 0.0], [1.692, 2.393, 0.0], [-3.384, 8.376, 0.0], [-1.692, 2.393, 0.0], [0.0, 3.59, 0.0], [-3.384, 4.786, 1.692], [-1.692, 5.983, 1.692], [0.0, 0.0, 1.692], [-5.077, 5.983, 1.692], [0.0, 4.786, 1.692], [1.692, 5.983, 1.692], [-1.692, 7.18, 3.384], [-3.384, 3.59, 3.384], [-5.077, 7.18, 3.384], [-3.384, 8.376, 3.384], [-1.692, 2.393, 3.384], [0.0, 3.59, 3.384], [-3.382, 4.792, 5.083], [-1.691, 5.992, 5.068], [-0.004, 0.003, 5.091], [-5.075, 5.988, 5.087], [-0.008, 4.774, 5.08], [-1.704, 1.192, 5.069], [-1.683, 7.199, 6.735], [-0.013, 3.541, 6.752], [-1.72, 2.378, 6.754], [1.698, 2.396, 6.781], [-3.389, 3.6, 6.778], [-3.381, 8.371, 6.791], [-0.068, 4.746, 8.394], [-1.672, 6.06, 8.414], [-3.371, 4.871, 8.416], [1.647, 5.972, 8.418], [0.016, 0.068, 8.427], [-5.073, 6.083, 8.533], [-0.282, 3.718, 10.243], [-3.258, 4.204, 10.376], [-3.185, 8.818, 10.418], [-1.558, 6.828, 11.207], [1.561, 5.683, 11.231], [-5.078, 6.578, 11.573], [-1.656, 3.956, 12.706], [-3.555, 8.567, 12.904], [0.052, 6.326, 13.492], [0.914, 3.942, 13.715], [-2.679, 6.342, 13.686], [-4.512, 3.888, 14.588], [-0.769, 1.34, 14.65], [-0.974, 5.181, 15.785], [-4.311, 7.41, 15.567], [-2.599, 2.795, 16.45], [-5.904, 5.08, 16.636], [-3.528, 4.994, 17.051], [-0.092, 2.742, 16.958], [-1.785, 7.738, 18.468], [1.828, 5.168, 17.992], [-1.705, 3.868, 19.05], [-5.284, 6.574, 19.058]]}, "structure_relaxed_in_r2scan": {"lattice_angstrom": [[3.384, 4.786, 0.0], [-6.769, 4.786, 0.0], [1.184, -3.499, 33.793]], "species": ["As", "Ni", "Ni", "B", "As", "Ni", "Ni", "As", "Y", "Y", "Y", "As", "Y", "As", "B", "As", "As", "B", "B", "B", "As", "As", "As", "B", "B", "B", "As", "B", "As", "B", "As", "B", "As", "B", "As", "B", "As", "B", "As", "B", "As", "B", "As", "B", "As", "B", "As", "B", "As", "B", "As", "B", "As", "B", "As", "B", "As", "B", "As", "B", "As", "B", "As", "B", "As", "B", "As", "B", "As", "B", "B", "As", "As", "B", "As", "B", "As", "B", "As", "As", "As", "As", "Y", "Y", "Y", "Y", "Ni", "Ni", "Ni", "Ni", "Y", "Y", "Y", "Y", "Ni", "Ni", "Ni", "Ni", "Y", "Y", "Y", "Y"], "cartesian_positions_angstrom": [[-4.517, 4.753, -13.762], [-1.613, 2.403, -13.393], [-1.996, 5.055, -13.259], [2.425, 5.459, -13.036], [1.638, 3.384, -12.999], [-0.921, 7.399, -12.675], [-6.258, 4.48, -12.296], [-2.247, 3.525, -11.443], [-3.446, 6.211, -11.334], [0.222, 5.37, -11.09], [0.011, 2.095, -10.534], [2.717, 3.979, -10.265], [-4.72, 3.495, -9.855], [-1.64, 5.854, -8.512], [0.034, 4.622, -8.529], [-5.032, 6.031, -8.442], [1.633, 6.013, -8.403], [-0.034, 0.044, -8.412], [-3.354, 4.864, -8.365], [-1.67, 7.176, -6.804], [-0.004, 3.571, -6.778], [-3.373, 3.597, -6.753], [-3.377, 8.365, -6.771], [-1.707, 2.404, -6.72], [1.688, 2.408, -6.72], [-3.387, 4.798, -5.063], [-1.684, 5.982, -5.094], [0.003, -0.001, -5.073], [-5.074, 5.978, -5.064], [0.001, 4.777, -5.082], [-1.697, 1.192, -5.063], [-1.692, 7.18, -3.384], [-3.384, 3.59, -3.384], [-5.077, 7.18, -3.384], [-3.384, 8.376, -3.384], [-1.692, 2.393, -3.384], [0.0, 3.59, -3.384], [-3.384, 4.786, -1.692], [-1.692, 5.983, -1.692], [-6.769, 4.786, -1.692], [-5.077, 5.983, -1.692], [0.0, 4.786, -1.692], [-1.692, 1.197, -1.692], [-1.692, 7.18, 0.0], [-3.384, 3.59, 0.0], [1.692, 2.393, 0.0], [-3.384, 8.376, 0.0], [-1.692, 2.393, 0.0], [0.0, 3.59, 0.0], [-3.384, 4.786, 1.692], [-1.692, 5.983, 1.692], [0.0, 0.0, 1.692], [-5.077, 5.983, 1.692], [0.0, 4.786, 1.692], [1.692, 5.983, 1.692], [-1.692, 7.18, 3.384], [-3.384, 3.59, 3.384], [-5.077, 7.18, 3.384], [-3.384, 8.376, 3.384], [-1.692, 2.393, 3.384], [0.0, 3.59, 3.384], [-3.38, 4.797, 5.072], [-1.69, 5.989, 5.06], [-0.001, 0.008, 5.086], [-5.071, 5.985, 5.084], [-0.008, 4.778, 5.07], [-1.702, 1.184, 5.062], [-1.68, 7.212, 6.714], [-0.014, 3.545, 6.741], [-1.718, 2.382, 6.73], [1.7, 2.399, 6.775], [-3.381, 3.603, 6.761], [-3.379, 8.378, 6.785], [-0.066, 4.746, 8.394], [-1.668, 6.066, 8.394], [-3.359, 4.87, 8.401], [1.651, 5.979, 8.414], [0.013, 0.061, 8.449], [-5.066, 6.072, 8.534], [-0.269, 3.729, 10.231], [-3.191, 4.191, 10.356], [-3.246, 8.784, 10.427], [-1.531, 6.86, 11.139], [1.568, 5.722, 11.185], [-5.079, 6.574, 11.534], [-1.635, 3.982, 12.67], [-3.533, 8.571, 12.947], [0.008, 6.359, 13.504], [0.917, 3.959, 13.737], [-2.59, 6.391, 13.694], [-4.487, 3.916, 14.607], [-0.828, 1.348, 14.667], [-0.972, 5.136, 15.757], [-4.309, 7.424, 15.563], [-2.577, 2.825, 16.51], [-5.901, 5.152, 16.662], [-3.553, 4.976, 17.04], [-0.076, 2.7, 16.963], [-1.783, 7.694, 18.489], [1.787, 5.18, 18.041], [-1.702, 3.851, 19.088], [-5.295, 6.539, 19.098]]}}, {"contact_face": "(110)", "contact_strains_percent": [6.8, 0.3], "area_angstrom2": 48.6, "formula": "As39B34Ni12Y17", "electron_barrier_eV": 1.29, "hole_barrier_eV": 0.48, "interface_energy_J_per_m2": -0.67, "rough_electron_barriers_at_the_semiconductors_upper_and_lower_faces_from_the_field_in_its_middle_eV": [1.5, 1.07], "k_mesh": [4, 4, 1], "largest_force_eV_per_angstrom": 0.082, "relaxation_settled": true, "thickest_mixed_layer_angstrom": 2.6, "contact_atoms": 29, "contact_atoms_over_3.6_angstrom_from_the_semiconductors": 15, "structure_from_the_learned_potential": {"lattice_angstrom": [[3.384, 4.786, 0.0], [-6.769, 4.786, 0.0], [-1.809, 3.128, 34.748]], "species": ["Ni", "Ni", "Y", "Y", "Ni", "As", "As", "Y", "Y", "As", "Y", "As", "B", "As", "As", "B", "B", "As", "As", "B", "B", "As", "B", "B", "As", "B", "As", "B", "As", "B", "As", "B", "As", "B", "As", "B", "As", "B", "As", "B", "As", "B", "As", "B", "As", "B", "As", "B", "As", "B", "As", "B", "As", "B", "As", "B", "As", "B", "As", "B", "As", "B", "As", "B", "As", "B", "B", "B", "As", "As", "As", "As", "B", "As", "B", "As", "B", "As", "B", "As", "As", "Y", "Y", "Ni", "Y", "Y", "Ni", "Ni", "Y", "Y", "Ni", "Ni", "Y", "Y", "Ni", "Ni", "Y", "Y", "Ni", "Ni", "Y", "Y"], "cartesian_positions_angstrom": [[-5.239, 5.389, -14.414], [-0.463, 5.854, -14.033], [-2.931, 3.906, -13.724], [2.266, 5.494, -13.184], [1.557, 2.454, -12.948], [-0.24, 3.849, -12.718], [-3.388, 7.947, -11.671], [-4.928, 5.291, -11.266], [-1.065, 6.268, -11.188], [-2.803, 3.84, -10.416], [-0.102, 2.98, -10.022], [1.692, 5.941, -8.522], [-3.319, 4.794, -8.518], [-5.079, 5.971, -8.467], [-1.704, 6.091, -8.427], [-0.052, 4.907, -8.428], [-0.009, 0.165, -8.12], [-3.382, 3.592, -6.81], [-0.003, 3.611, -6.8], [-1.689, 2.412, -6.778], [1.686, 2.404, -6.755], [-3.376, 8.328, -6.739], [-1.675, 7.198, -6.729], [-3.375, 4.789, -5.096], [-1.687, 5.991, -5.068], [-0.007, 0.006, -5.057], [-5.08, 5.978, -5.069], [0.003, 4.802, -5.072], [-1.687, 1.206, -5.082], [-1.692, 7.18, -3.384], [-3.384, 3.59, -3.384], [-5.077, 7.18, -3.384], [-3.384, 8.376, -3.384], [-1.692, 2.393, -3.384], [0.0, 3.59, -3.384], [-3.384, 4.786, -1.692], [-1.692, 5.983, -1.692], [-6.769, 4.786, -1.692], [-5.077, 5.983, -1.692], [0.0, 4.786, -1.692], [-1.692, 1.197, -1.692], [-1.692, 7.18, 0.0], [-3.384, 3.59, 0.0], [1.692, 2.393, 0.0], [-3.384, 8.376, 0.0], [-1.692, 2.393, 0.0], [0.0, 3.59, 0.0], [-3.384, 4.786, 1.692], [-1.692, 5.983, 1.692], [0.0, 0.0, 1.692], [-5.077, 5.983, 1.692], [0.0, 4.786, 1.692], [1.692, 5.983, 1.692], [-1.692, 7.18, 3.384], [-3.384, 3.59, 3.384], [-5.077, 7.18, 3.384], [-3.384, 8.376, 3.384], [-1.692, 2.393, 3.384], [0.0, 3.59, 3.384], [-3.397, 4.774, 5.09], [-1.703, 5.972, 5.06], [0.004, 0.006, 5.084], [-5.072, 5.988, 5.08], [0.001, 4.79, 5.081], [-1.692, 1.206, 5.07], [-1.686, 2.41, 6.746], [1.703, 2.427, 6.748], [-1.722, 7.138, 6.749], [0.008, 3.584, 6.767], [-3.42, 3.546, 6.78], [-3.374, 8.383, 6.778], [-1.706, 5.903, 8.389], [0.054, 4.806, 8.422], [-1.697, 1.284, 8.437], [0.006, 0.071, 8.436], [-5.08, 6.072, 8.45], [-3.474, 4.722, 8.48], [-3.886, 3.616, 10.327], [1.429, 2.163, 10.336], [0.268, 3.963, 10.352], [-3.148, 8.808, 10.337], [-2.539, 5.998, 10.992], [-1.395, 1.785, 11.254], [-5.346, 5.577, 11.757], [2.114, 3.432, 12.664], [-4.189, 3.3, 13.232], [-3.324, 6.039, 13.615], [-2.067, 1.498, 13.887], [-1.06, 4.51, 14.259], [0.594, 1.142, 14.731], [1.579, 4.258, 15.273], [-3.794, 4.54, 15.579], [-2.983, 7.367, 16.034], [-2.718, 2.026, 16.481], [-1.854, 4.849, 16.937], [2.815, 5.124, 17.222], [0.441, 3.329, 17.693], [-4.618, 4.938, 18.212], [-3.628, 8.065, 18.713], [-2.231, 3.405, 18.907], [-1.409, 6.296, 19.292], [-1.197, 0.928, 20.114]]}, "structure_relaxed_in_r2scan": {"lattice_angstrom": [[3.384, 4.786, 0.0], [-6.769, 4.786, 0.0], [-1.777, 3.117, 34.776]], "species": ["Ni", "Ni", "Y", "Y", "Ni", "As", "As", "Y", "Y", "As", "Y", "As", "B", "As", "As", "B", "B", "As", "As", "B", "B", "As", "B", "B", "As", "B", "As", "B", "As", "B", "As", "B", "As", "B", "As", "B", "As", "B", "As", "B", "As", "B", "As", "B", "As", "B", "As", "B", "As", "B", "As", "B", "As", "B", "As", "B", "As", "B", "As", "B", "As", "B", "As", "B", "As", "B", "B", "B", "As", "As", "As", "As", "B", "As", "B", "As", "B", "As", "B", "As", "As", "Y", "Y", "Ni", "Y", "Y", "Ni", "Ni", "Y", "Y", "Ni", "Ni", "Y", "Y", "Ni", "Ni", "Y", "Y", "Ni", "Ni", "Y", "Y"], "cartesian_positions_angstrom": [[-5.242, 5.402, -14.435], [-0.489, 5.893, -14.046], [-2.951, 3.883, -13.712], [2.291, 5.474, -13.248], [1.551, 2.433, -12.941], [-0.233, 3.9, -12.721], [-3.419, 7.959, -11.617], [-4.939, 5.286, -11.24], [-1.091, 6.25, -11.117], [-2.803, 3.833, -10.446], [-0.054, 2.986, -10.072], [1.703, 5.96, -8.518], [-3.325, 4.79, -8.524], [-5.088, 5.962, -8.458], [-1.716, 6.098, -8.407], [-0.056, 4.902, -8.488], [-0.021, 0.151, -8.096], [-3.379, 3.585, -6.816], [-0.009, 3.629, -6.811], [-1.678, 2.406, -6.765], [1.673, 2.406, -6.739], [-3.381, 8.313, -6.712], [-1.679, 7.19, -6.707], [-3.374, 4.783, -5.098], [-1.683, 5.983, -5.058], [-0.014, 0.014, -5.054], [-5.079, 5.974, -5.076], [0.005, 4.793, -5.077], [-1.693, 1.21, -5.082], [-1.692, 7.18, -3.384], [-3.384, 3.59, -3.384], [-5.077, 7.18, -3.384], [-3.384, 8.376, -3.384], [-1.692, 2.393, -3.384], [0.0, 3.59, -3.384], [-3.384, 4.786, -1.692], [-1.692, 5.983, -1.692], [-6.769, 4.786, -1.692], [-5.077, 5.983, -1.692], [0.0, 4.786, -1.692], [-1.692, 1.197, -1.692], [-1.692, 7.18, 0.0], [-3.384, 3.59, 0.0], [1.692, 2.393, 0.0], [-3.384, 8.376, 0.0], [-1.692, 2.393, 0.0], [0.0, 3.59, 0.0], [-3.384, 4.786, 1.692], [-1.692, 5.983, 1.692], [0.0, 0.0, 1.692], [-5.077, 5.983, 1.692], [0.0, 4.786, 1.692], [1.692, 5.983, 1.692], [-1.692, 7.18, 3.384], [-3.384, 3.59, 3.384], [-5.077, 7.18, 3.384], [-3.384, 8.376, 3.384], [-1.692, 2.393, 3.384], [0.0, 3.59, 3.384], [-3.39, 4.776, 5.083], [-1.694, 5.968, 5.06], [0.009, 0.007, 5.082], [-5.064, 5.986, 5.074], [0.009, 4.789, 5.073], [-1.687, 1.205, 5.071], [-1.675, 2.412, 6.744], [1.716, 2.423, 6.74], [-1.704, 7.137, 6.738], [0.021, 3.588, 6.755], [-3.404, 3.556, 6.778], [-3.357, 8.38, 6.776], [-1.667, 5.924, 8.411], [0.068, 4.799, 8.411], [-1.678, 1.277, 8.441], [0.023, 0.058, 8.43], [-5.07, 6.054, 8.438], [-3.447, 4.713, 8.495], [-3.796, 3.6, 10.326], [1.478, 2.212, 10.316], [0.23, 3.926, 10.315], [-3.197, 8.838, 10.359], [-2.618, 6.033, 10.959], [-1.438, 1.832, 11.24], [-5.353, 5.608, 11.758], [2.048, 3.468, 12.631], [-4.266, 3.326, 13.178], [-3.386, 6.059, 13.621], [-2.123, 1.524, 13.873], [-1.101, 4.502, 14.283], [0.552, 1.162, 14.735], [1.566, 4.318, 15.264], [-3.75, 4.576, 15.528], [-2.988, 7.38, 16.052], [-2.746, 2.022, 16.481], [-1.903, 4.804, 16.97], [2.784, 5.075, 17.21], [0.426, 3.341, 17.708], [-4.644, 4.954, 18.195], [-3.617, 8.089, 18.756], [-2.226, 3.396, 18.907], [-1.433, 6.272, 19.334], [-1.197, 0.904, 20.104]]}}], "notes_on_the_results": {"notes": ["in cells 1 and 2 the two interfaces together are rich in the semiconductor's anions, as the search could choose among a face's endings and add atoms; a real contact with fewer to draw on could have another barrier", "at hole barriers under 0.23 eV the Fermi level is inside r²SCAN's own valence band, whose holes may hold the barrier up", "in all of its cells the two crystals have mixed, so the interface isn't abrupt: the barrier there is that of the mixed layer found, and not of the contact's own crystal and face, and the interface energy includes the heat of that reaction, as far as this thin cell and short search let it go", "the search could add or remove atoms at the chemical potentials given, as if from a reservoir, and the interface energy includes what that gained; had the two crystals been their only source, with pure elements left over, the same cells would give −0.44 J/m², or less if those elements reacted in turn"]}, "run_times": ["structure search with the learned potential PET-MAD, 3 runs (102 to 155 atoms): 691 to 750 s each on 16 vCPUs (AMD EPYC).", "r²SCAN relaxation in our DFT code, 2 runs (102 atoms): 84 to 112 s each on 16 vCPUs (AMD EPYC).", "r²SCAN single point in our DFT code (102 atoms): 588 s on 16 vCPUs (AMD EPYC).", "r²SCAN single point in our DFT code (102 atoms): 100 s on 16 vCPUs (AMD EPYC)."]}